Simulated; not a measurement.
{"formula": "BiCdS2Br", "space_group": "C2/m", "property": "point defect", "of": {"defect": "S on Br's site"}, "method": {"name": "r²SCAN supercell at one k-point, searched from several starting structures in PBEsol, corrected for its size, and set against HSE06's band edges", "program": "VASP 6.6.1, with our DFT code for the band edges and the permittivity, and pydefect 0.10.1 for the correction"}, "notes": ["Charges from +3 to −1 were calculated, in a supercell of 50 atoms whose images lie 9.7 Å apart. There, at one mean-value k-point, away from Γ, VASP relaxed 19 defect structures with PBEsol, and then, with r²SCAN, the best at each charge that the defect held. A relaxation stops, often at its first step in the second functional, once it is predicted to gain under 4 meV more in the first or 8 meV in the second, and that gain is counted. One that runs out of steps may have up to 50 meV left. The size correction (after Kumagai and Oba) uses a static permittivity of 15 to 53 by axis.", "The remaining notes are on the crystal's structure and ground state.", "Without spin–orbit coupling, the gap in r²SCAN of a compound of Pb, Bi or Po can be far wider than the real one, as it is in PbTe and Bi₂Te₃.", "With spin–orbit coupling a gap in r²SCAN is usually too narrow, so it needn't be nearer the real one than the gap without."], "values": {"host_band_gap_eV": 2.58, "stable_charges": [3, -1], "transition_levels": [{"charges": "+3/-1", "above_valence_band_eV": 0.77, "below_conduction_band_eV": 1.81}], "formation_energy_with_fermi_level_at_valence_band_top_eV": {"+3": -1.04, "+1": 0.73, "-1": 2.03}, "formation_energy_with_fermi_level_in_mid_gap_eV": 0.74, "growth_for_these_energies": {"favours_the_defect": "most", "chemical_potentials_from_elements_at_0_K_eV": {"S": -0.39, "Br": -1.08}, "in_equilibrium_with": ["Br₂ gas at 1000 K and 1 bar", "solid CdS from the Materials Project", "solid Bi₂S₃ from the Materials Project"]}, "opposite_growth": {"chemical_potentials_from_elements_at_0_K_eV": {"S": -0.76, "Br": -1.15}, "in_equilibrium_with": ["elemental Bi", "solid BiSBr from the Materials Project", "solid CdBr₂ from the Materials Project"], "adds_to_formation_energy_eV": 0.3}}, "structure": {"cell": {"a": 13.073, "b": 4.03, "c": 9.656, "beta": 91.58}, "sites": [["Bi", "4i", 0.283, 0, 0.1941], ["Cd", "2a", 0, 0, 0], ["Cd", "2c", 0, 0, 0.5], ["S", "4i", 0.0812, 0, 0.7564], ["S", "4i", 0.3563, 0, 0.9464], ["Br", "4i", 0.3625, 0, 0.57]], "relaxed_in": "r²SCAN", "starting_structure": "a measured one from the Crystallography Open Database"}, "ground_state": {"method": "r²SCAN", "program": "our DFT code", "energy_above_hull_meV_per_atom": 0, "magnetic_order": "none"}, "notes_on_the_results": {"notes": ["Aligned by the mean electrostatic potential, HSE06's valence-band top lies 0.36 eV below r²SCAN's, and its conduction-band bottom 0.09 eV above r²SCAN's, whose gap is 2.13 eV with the supercell's settings. These values leave out spin–orbit coupling, which narrows the ground state's gap by 0.43 eV. Unless it is said below, a deep level stays put while those edges move, so its depth changes by that edge's shift.", "The level (+3/−1) takes more than one electron at once (negative U), and there the charge +2 lies 1.75 eV higher by a hydrogen-like estimate, +1 lies 0.24 eV higher and 0 lies 0.27 eV higher with its hole self-trapped (and its self-interaction taken out).", "At a charge of −1, it has 2 Cd at 2.59 Å and 1 Bi at 2.69 Å, where Br had 2 Cd at 2.80 Å, and lies 0.4 Å off the site, and one Bi atom has moved 0.7 Å towards the defect's site. At a charge of +3, it has 2 S at 2.07 Å, where Br had 2 Cd at 2.80 Å (of which 2 Cd are now 3.39 Å away), and lies 2.2 Å off the site, and one Bi atom has moved 1.0 Å off its site.", "At a charge of +1 it or the atoms near it can rearrange, but the best such structure that was found misses being stable by 0.24 eV where it comes nearest: it has 1 S at 2.05 Å and 1 Cd at 2.54 Å, where Br had 2 Cd at 2.80 Å (of which 1 Cd is now 3.91 Å away), and lies 2.5 Å off the site, and one S atom has moved 0.8 Å away from the defect's site.", "The following capture's numbers are only for information, and aren't settled, since one of its two states is never stable. At a charge of 0 the defect can capture an electron from the conduction-band bottom, which frees 2.08 eV. The atoms then move, by 7.4 amu^½ Å in mass-weighted distance, and give 0.55 eV to phonons, so the emission peaks at 1.53 eV. Of that relaxation, 0.17 eV is the correction for the cell's size, mostly for the ions' polarisation beyond it. The motion and its forces are only those within the cell. By the forces that set off that motion, the phonons' mean energy is 16 meV, and so the Huang–Rhys factor is 34. That makes the band 0.22 eV wide at half its height in the cold, and 0.40 eV at 300 K. The two states' parabolas cross 1.1 eV up, which is the classical barrier to capture without light. Any error in HSE06's gap passes into these energies. This capture is at the level (0/−1), 0.50 eV above the valence-band top and 2.08 eV below the conduction-band bottom. That isn't among the levels above, since the state at a charge of 0 misses being stable by 0.27 eV where it comes nearest. In that state the hole traps itself. 68% of its orbital is on one S. The S's 2 bonds to Cd, of 2.69 Å, lengthen by 0.08 Å, and its 2 bonds to Bi, of 2.88 Å, lengthen by 0.10 Å. The S moves 0.39 Å relative to those neighbours.", "With the Fermi level at the valence-band top, the formation energy is 1.53 eV at a charge of 0. By these runs that charge is never stable.", "Br₂ is taken as no richer than at 1000 K and 1 bar, and all else is at 0 K. With the Fermi level less than 0.35 eV above the valence-band top, or less than 0.55 eV below the conduction-band bottom, its energy is below zero, so it would form until it had pushed the Fermi level back.", "At a charge of +3 it has moved so far that it is really an interstitial beside a vacancy. Only the nearest neighbours are listed, so longer bonds may be left out. In such a compound of Bi, HSE06's gap may be too wide as well as too narrow, and the levels' depths err with it. The edges' error also passes into the formation energies of charged states, and of those with a shallow or localised carrier."], "on_the_method": {"known_error": "This sort of defect wasn't checked systematically, but donors' levels deeper than 0.1 eV were 0.4 eV from measured ones on average, and anion vacancies' 0.6 eV; formation energies were 0.5 eV off for Schottky and Frenkel pairs, nearly all in halides, and a like calculation of neutral oxygen vacancies was 0.8 eV off."}}, "run_times": {"this_property": ["Our DFT code, r²SCAN single point, 2 runs (10 atoms): 8 s (40 k-points) and 15 s (162 k-points) on 4 vCPUs (AMD EPYC).", "Our DFT code, HSE06 single point with band energies (10 atoms, 48 k-points, bands at 1 k-point): 42 s on 16 vCPUs (AMD EPYC).", "Our DFT code, r²SCAN single point with band energies (10 atoms, 96 k-points, bands at 4 k-points): 19 s on 4 vCPUs (Intel Xeon).", "Our DFT code, r²SCAN DFPT Γ-point phonons, permittivity and Born charges with their ground state (10 atoms, 60 k-points, further k-points of its own for the field's response): 53 s on 16 vCPUs (AMD EPYC).", "pydefect, finite-size charge corrections, 29 runs: 2 to 4 s each on 4 vCPUs, summing to 84 s.", "Its runs, timed or not, include those on the perfect crystal, and any on an element, but not those behind its hull of competing phases."]}}